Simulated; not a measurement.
{"formula": "RbHTe", "space_group": "Amm2", "property": "Bader charges", "method": {"name": "r²SCAN+rVV10, with Bader's analysis of the density", "program": "our DFT code", "known_error": "In our tests on over 100 crystals, our DFT code's and VASP's mean charges of an element differed by 0.01 e in the median, and by about 0.3 e at most, in perchlorates, where our DFT code's match a calculation with all the electrons."}, "notes": ["A Bader charge is not an oxidation state: in a salt it's usually smaller, and in an alloy it also counts how the atoms share the space.", "Our own script averages the atoms' charges, and gives any maximum of the density on a bond between two like atoms of a non-metal or metalloid to those atoms.", "The values leave out spin–orbit coupling.", "The remaining notes are on the crystal's structure and ground state.", "Without spin–orbit coupling, a narrow gap in r²SCAN+rVV10 of a compound of Sb, Te, Hg or Tl can be too wide as well as too narrow.", "With spin–orbit coupling a gap in r²SCAN+rVV10 is usually too narrow, so it needn't be nearer the real one than the gap without."], "caution": "The crystal's structure or ground state is in some doubt; see the notes after the results.", "values": {"mean_charges_e": {"Rb": 0.79, "H": -0.03, "Te": -0.76}, "mean_basin_volumes_Å3": {"Rb": 30.4, "H": 8.7, "Te": 52.2}}, "structure": {"cell": {"a": 6.424, "b": 5.845, "c": 10.003}, "sites": [["Rb", "2a", 0, 0, 0], ["Rb", "2b", 0.5, 0, 0.3294], ["H", "4d", 0, 0.0644, 0.3034], ["Te", "4c", 0.2807, 0, 0.6645]], "relaxed_in": "r²SCAN+rVV10", "starting_structure": "a calculated one from the Alexandria database"}, "ground_state": {"method": "r²SCAN+rVV10", "program": "our DFT code", "energy_above_hull_meV_per_atom": 10, "magnetic_order": "none"}, "notes_on_the_results": {"notes": ["The basins leave out 3% of the cell, where the density is under 0.001 electrons per bohr³.", "The remaining notes are on the crystal's structure and ground state.", "Learned potentials relaxed some other structures of this formula and put them higher, and DFT didn't calculate them, so one may still be lower."]}, "run_times": {"this_property": ["Our DFT code, r²SCAN+rVV10 single point with Bader charges (6 atoms, 192 k-points): 18 s on 4 vCPUs (AMD EPYC)."]}}